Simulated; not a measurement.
{"material": "amorphous Hf₀.₅Mg₀.₅O₁.₂₉N₀.₁₄ on 3C-SiC", "family": "amorphous insulators on silicon, germanium and other cubic channels", "design": {"channel": "3C-SiC", "host": "Mg", "guest": "Hf", "share": 0.5, "nitrogen": 0.1}, "what": "one cell of amorphous Hf₀.₅Mg₀.₅O₁.₂₉N₀.₁₄", "formula": "Hf23Mg23N6O60", "method": "Quenched from the melt with the learned potential PET-MAD, which also gave the vibrations, and relaxed with its cell in r²SCAN (our DFT code). The gap with vibrations is from one snapshot, so its difference from the gap at rest is noisy. A gap is at Γ. It passes over one filled level for every 20 anions, and up to as many empty ones that are spread over fewer than ten atoms. The optical permittivity is from r²SCAN in VASP.", "check_against_measurements": {"summary": "This method failed its check, against internal photoemission from one group on 12 channels and photoemission from seven groups on silicon. Between channels, a change in the insulator's conduction edge over the channel's valence edge was 0.68 eV off (root mean square), where 0.5 was allowed and predicting no change gives 0.70. A change of insulator was 0.69 eV off for electrons, against 0.64, and 0.87 for holes, against 0.92. Without silica, both were about twice as far off as predicting no change. Against internal photoemission, the conduction edges of insulators other than silica lay 0.5 eV too low on silicon, on average, and 0.5 eV too high on germanium. Barriers for holes were 0.7 eV too high on average, and Al₂O₃'s and HfO₂'s on silicon 0.9 to 2.3 eV too high. Nine of the alloy channels weren't compared, SiGe among them. The channel's gap, which the barrier for electrons subtracts, is unchecked, as are the density, the permittivity and the bonds.", "properties": {}}, "caveats": ["By our own rule, a cell is partly crystallised if its cations' strongest Bragg peak is over half a perfect crystal's. Glassy ones have 0.15 to 0.4 of it, and some lie between.", "The hybrid's gaps of these glasses can miss those of real films by about 2 eV either way. Silica's is 9.9 eV against a measured 8.9 (Afanas'ev and Stesmans, 2000)."], "quench_ps": 14.1, "partly_crystallised": false, "density_g_cm3": 6.855, "optical_permittivity_zz": 3.852, "gap_ev": {"r2scan": 3.812, "hse06": 4.661, "dielectric_dependent_pbe0": 5.471, "dielectric_dependent_pbe0_with_vibrations": 5.376}, "cations": {"Hf": {"anions_around": 6.087, "median_bond_angstrom": 2.106}, "Mg": {"anions_around": 4.696, "median_bond_angstrom": 2.034}}, "largest_force_left_ev_angstrom": 0.023, "structure_from_learned_potential": {"lattice_angstrom": [[11.133, 0.0, 0.0], [0.0, 11.133, 0.0], [0.0, 0.0, 11.133]], "sites_fractional": [["O", 0.818, 0.2438, 0.5867], ["O", 0.471, 0.2362, 0.2702], ["O", 0.6592, 0.9862, 0.2424], ["Hf", 0.0744, 0.2879, 0.3484], ["O", 0.6573, 0.4393, 0.4912], ["Mg", 0.5763, 0.3026, 0.1461], ["Hf", 0.0311, 0.4862, 0.8753], ["O", 0.6093, 0.628, 0.0044], ["Mg", 0.4495, 0.6426, 0.0834], ["Mg", 0.0211, 0.0387, 0.1314], ["Mg", 0.2418, 0.842, 0.1699], ["O", 0.3174, 0.7565, 0.0414], ["N", 0.9973, 0.3852, 0.0188], ["O", 0.0652, 0.4679, 0.2614], ["O", 0.9727, 0.3856, 0.4843], ["Mg", 0.2302, 0.5124, 0.297], ["Hf", 0.3559, 0.3795, 0.9089], ["Mg", 0.8106, 0.9821, 0.9417], ["O", 0.195, 0.871, 0.5696], ["Mg", 0.3006, 0.1508, 0.2945], ["O", 0.3866, 0.3627, 0.5258], ["Hf", 0.6839, 0.4711, 0.9513], ["Hf", 0.2688, 0.4737, 0.634], ["Hf", 0.7989, 0.3406, 0.4238], ["O", 0.0035, 0.9636, 0.6848], ["O", 0.4284, 0.7739, 0.801], ["O", 0.2754, 0.0913, 0.47], ["O", 0.9344, 0.4259, 0.7265], ["Hf", 0.5419, 0.3851, 0.6269], ["O", 0.1818, 0.298, 0.6153], ["N", 0.4567, 0.0072, 0.665], ["O", 0.8734, 0.1034, 0.0491], ["Hf", 0.6499, 0.8773, 0.3881], ["O", 0.3932, 0.3181, 0.7427], ["N", 0.1939, 0.5333, 0.4817], ["O", 0.5187, 0.9191, 0.9624], ["Mg", 0.1251, 0.2771, 0.0854], ["O", 0.5329, 0.3547, 0.9723], ["Hf", 0.2777, 0.6922, 0.88], ["N", 0.9282, 0.7419, 0.7603], ["O", 0.8421, 0.6737, 0.5497], ["Hf", 0.9049, 0.4689, 0.1677], ["O", 0.7626, 0.8191, 0.9871], ["O", 0.6672, 0.7273, 0.7282], ["O", 0.3862, 0.7515, 0.5097], ["Mg", 0.502, 0.705, 0.644], ["Hf", 0.9509, 0.8328, 0.2968], ["Hf", 0.6003, 0.176, 0.9107], ["Hf", 0.2053, 0.7134, 0.4812], ["N", 0.731, 0.9627, 0.5371], ["O", 0.753, 0.296, 0.9111], ["O", 0.2731, 0.7302, 0.3072], ["Mg", 0.1074, 0.8025, 0.715], ["O", 0.2136, 0.8783, 0.8415], ["Hf", 0.5158, 0.9498, 0.1377], ["Mg", 0.863, 0.0712, 0.436], ["O", 0.072, 0.8711, 0.171], ["O", 0.0454, 0.7115, 0.3902], ["Mg", 0.3026, 0.1244, 0.0365], ["Mg", 0.3652, 0.9322, 0.5172], ["O", 0.7782, 0.7669, 0.303], ["O", 0.4227, 0.1233, 0.9096], ["O", 0.2409, 0.0884, 0.7423], ["O", 0.6949, 0.0459, 0.8191], ["Mg", 0.7175, 0.72, 0.1334], ["Hf", 0.6227, 0.0768, 0.6444], ["O", 0.1226, 0.1619, 0.226], ["O", 0.4921, 0.9634, 0.3968], ["O", 0.6188, 0.1404, 0.0843], ["O", 0.4166, 0.5292, 0.2679], ["O", 0.0194, 0.1586, 0.4811], ["Mg", 0.0033, 0.5466, 0.4214], ["O", 0.4446, 0.5377, 0.6581], ["Hf", 0.9317, 0.7458, 0.9516], ["O", 0.901, 0.0075, 0.2735], ["Mg", 0.776, 0.3212, 0.7405], ["O", 0.2903, 0.2983, 0.0481], ["O", 0.9853, 0.1889, 0.7955], ["Mg", 0.4121, 0.3726, 0.3564], ["O", 0.5964, 0.7111, 0.4556], ["O", 0.3447, 0.0102, 0.1669], ["O", 0.9081, 0.2967, 0.2662], ["Mg", 0.6056, 0.7771, 0.8902], ["Mg", 0.1059, 0.011, 0.5287], ["O", 0.1971, 0.4392, 0.8194], ["N", 0.5312, 0.7753, 0.2062], ["Hf", 0.8015, 0.6127, 0.7172], ["O", 0.8362, 0.5082, 0.3398], ["Mg", 0.736, 0.6166, 0.4228], ["O", 0.132, 0.1129, 0.995], ["O", 0.6146, 0.2444, 0.7326], ["O", 0.5284, 0.1954, 0.5363], ["O", 0.8939, 0.6496, 0.1204], ["O", 0.9802, 0.9191, 0.9307], ["Hf", 0.3393, 0.1852, 0.6134], ["Hf", 0.4489, 0.6903, 0.3441], ["Mg", 0.778, 0.1135, 0.1955], ["Hf", 0.0888, 0.0386, 0.8359], ["O", 0.7294, 0.1876, 0.359], ["Hf", 0.0044, 0.274, 0.6317], ["O", 0.3732, 0.5509, 0.9479], ["Mg", 0.9095, 0.2393, 0.9546], ["O", 0.844, 0.5652, 0.9016], ["O", 0.2115, 0.6547, 0.6972], ["O", 0.7228, 0.4226, 0.1233], ["Mg", 0.5629, 0.1316, 0.3725], ["Hf", 0.8702, 0.8549, 0.6113], ["O", 0.2469, 0.3304, 0.3206], ["O", 0.6747, 0.471, 0.754], ["Hf", 0.3845, 0.9584, 0.8218], ["O", 0.0944, 0.649, 0.9327], ["O", 0.9628, 0.9092, 0.4679]]}, "structure_after_r2scan": {"lattice_angstrom": [[11.164, -0.214, 0.058], [-0.214, 11.086, 0.172], [0.058, 0.172, 11.181]], "sites_fractional": [["O", 0.8106, 0.236, 0.5907], ["O", 0.4667, 0.2408, 0.2731], ["O", 0.6686, 0.9757, 0.2295], ["Hf", 0.0708, 0.2882, 0.3446], ["O", 0.6642, 0.4418, 0.4973], ["Mg", 0.5717, 0.2991, 0.1431], ["Hf", 0.0309, 0.4855, 0.8712], ["O", 0.6075, 0.6228, 0.0062], ["Mg", 0.4474, 0.641, 0.0879], ["Mg", 0.0191, 0.0372, 0.1304], ["Mg", 0.2413, 0.8401, 0.1697], ["O", 0.3156, 0.7548, 0.0422], ["N", 0.9975, 0.3844, 0.0181], ["O", 0.0642, 0.4716, 0.2603], ["O", 0.9693, 0.381, 0.4823], ["Mg", 0.2295, 0.5183, 0.2986], ["Hf", 0.3573, 0.3799, 0.9085], ["Mg", 0.8124, 0.9806, 0.9397], ["O", 0.1967, 0.8731, 0.5689], ["Mg", 0.2959, 0.1554, 0.2906], ["O", 0.3879, 0.3679, 0.5262], ["Hf", 0.6838, 0.4707, 0.9534], ["Hf", 0.2688, 0.4721, 0.6348], ["Hf", 0.795, 0.3381, 0.4262], ["O", 0.008, 0.9688, 0.6839], ["O", 0.4295, 0.774, 0.8033], ["O", 0.2809, 0.0951, 0.4691], ["O", 0.9364, 0.4209, 0.7241], ["Hf", 0.541, 0.39, 0.6308], ["O", 0.18, 0.2949, 0.6194], ["N", 0.4619, 0.0106, 0.6639], ["O", 0.8718, 0.1003, 0.049], ["Hf", 0.6559, 0.8801, 0.3847], ["O", 0.3909, 0.318, 0.7433], ["N", 0.1944, 0.5313, 0.4826], ["O", 0.525, 0.9217, 0.9618], ["Mg", 0.126, 0.2739, 0.0781], ["O", 0.5321, 0.3521, 0.9687], ["Hf", 0.2763, 0.6897, 0.8834], ["N", 0.9283, 0.7439, 0.7586], ["O", 0.8368, 0.6809, 0.5496], ["Hf", 0.9041, 0.4665, 0.1667], ["O", 0.7629, 0.8144, 0.9812], ["O", 0.668, 0.7317, 0.729], ["O", 0.3871, 0.7554, 0.5109], ["Mg", 0.5018, 0.7099, 0.6451], ["Hf", 0.9525, 0.8334, 0.3031], ["Hf", 0.6007, 0.1711, 0.9096], ["Hf", 0.206, 0.7135, 0.4874], ["N", 0.7326, 0.9639, 0.5364], ["O", 0.7521, 0.2955, 0.9114], ["O", 0.2737, 0.7303, 0.3102], ["Mg", 0.1094, 0.8026, 0.7153], ["O", 0.2141, 0.8743, 0.8424], ["Hf", 0.5177, 0.9529, 0.1357], ["Mg", 0.8662, 0.0707, 0.4342], ["O", 0.0731, 0.8728, 0.1756], ["O", 0.0465, 0.7124, 0.3965], ["Mg", 0.3021, 0.1185, 0.0348], ["Mg", 0.37, 0.9355, 0.5166], ["O", 0.7803, 0.7643, 0.3022], ["O", 0.422, 0.1192, 0.9091], ["O", 0.2463, 0.0853, 0.743], ["O", 0.6993, 0.0496, 0.8155], ["Mg", 0.7152, 0.7219, 0.1335], ["Hf", 0.6323, 0.0842, 0.6419], ["O", 0.1186, 0.1641, 0.2249], ["O", 0.4998, 0.9645, 0.3932], ["O", 0.611, 0.1393, 0.0867], ["O", 0.4154, 0.5341, 0.2673], ["O", 0.0204, 0.1587, 0.482], ["Mg", 0.0047, 0.5439, 0.4178], ["O", 0.4447, 0.5401, 0.662], ["Hf", 0.9294, 0.7419, 0.9489], ["O", 0.9007, 0.007, 0.2758], ["Mg", 0.7739, 0.3254, 0.7401], ["O", 0.2941, 0.2928, 0.0488], ["O", 0.9861, 0.1848, 0.7978], ["Mg", 0.4084, 0.3757, 0.356], ["O", 0.5965, 0.7114, 0.454], ["O", 0.3453, 0.0082, 0.168], ["O", 0.9037, 0.2937, 0.2668], ["Mg", 0.6045, 0.7767, 0.8908], ["Mg", 0.1099, 0.0131, 0.5285], ["O", 0.1978, 0.4386, 0.8219], ["N", 0.5314, 0.7752, 0.2038], ["Hf", 0.797, 0.6168, 0.7157], ["O", 0.8363, 0.5069, 0.3389], ["Mg", 0.7364, 0.6161, 0.4219], ["O", 0.1326, 0.1108, 0.994], ["O", 0.6104, 0.247, 0.7355], ["O", 0.5305, 0.2042, 0.5385], ["O", 0.888, 0.6451, 0.1156], ["O", 0.9804, 0.9179, 0.9314], ["Hf", 0.3423, 0.1857, 0.6139], ["Hf", 0.4484, 0.6933, 0.3453], ["Mg", 0.7801, 0.116, 0.1967], ["Hf", 0.091, 0.038, 0.8357], ["O", 0.7243, 0.1834, 0.3615], ["Hf", 0.0027, 0.2704, 0.632], ["O", 0.37, 0.5495, 0.9539], ["Mg", 0.9068, 0.2383, 0.9507], ["O", 0.8451, 0.5615, 0.8973], ["O", 0.2093, 0.6532, 0.6951], ["O", 0.7224, 0.4157, 0.123], ["Mg", 0.554, 0.138, 0.3786], ["Hf", 0.8707, 0.8596, 0.6131], ["O", 0.2438, 0.3341, 0.3209], ["O", 0.6726, 0.4722, 0.7557], ["Hf", 0.3862, 0.9578, 0.8202], ["O", 0.0918, 0.6483, 0.9303], ["O", 0.9662, 0.9106, 0.4691]]}, "run_times": ["r²SCAN and HSE06 on the channel's crystal in our DFT code (8 atoms): 9 s on 16 vCPUs (AMD EPYC).", "melt, quench and vibrations of the glass with PET-MAD, 6 runs (112 atoms): 1,973 to 2,738 s each on 4 vCPUs (AMD EPYC).", "r²SCAN relaxation of the glass in our DFT code, 6 runs (112 atoms): 167 to 360 s each on 16 vCPUs (AMD EPYC, Intel Xeon).", "levels of the glass in our DFT code, once with HSE06 and twice with dielectric-dependent PBE0, 6 runs (112 atoms): 385 to 897 s each on 16 vCPUs (AMD EPYC, Intel Xeon).", "melt and quench of the insulator on the channel with PET-MAD, 10 runs (241 atoms): 989 to 1,797 s each on 16 vCPUs (AMD EPYC, Intel Xeon).", "r²SCAN relaxation of the stack in our DFT code, 10 runs (241 atoms): 132 to 267 s each on 16 vCPUs (AMD EPYC, Intel Xeon)."]}